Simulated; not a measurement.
{"step": "CH3C(O)CHC(C)O* → CH3C(O)CHCC* + O*", "face": "CoSi₂(111)", "about": "Part of a network of reactions for the thermal atomic layer deposition of CoSi2 on itself. The slab was cut from the crystal at rev-vdW-DF2's lattice (a = 5.349 Å), and is 10.7 Å thick, with its lowest 50% of atoms held and Si outermost. In rev-vdW-DF2 it had the lowest surface energy of 18 endings of 9 low-index faces that aren't polar, each in its smallest cell, at chemical potentials midway between those of the film's equilibria with its two neighbouring solids. In rev-vdW-DF2's tests of this slab with Cl, CO and an adatom, a finer k-mesh than the energies' moved an energy of adsorption by up to 0.02 eV (1.6%), a wider cell (where the site was the same) by 0.01 eV (1.2%), and more held layers by 0.09 eV (7.5%), where the percentages are of those energies' mean size.", "method": "Plane-wave PAW DFT in our DFT code. rev-vdW-DF2 made the structures and vibrations, from starts that learned potentials proposed, and r²SCAN+rVV10, optB88-vdW and RPBE are single points on those structures. optB88-vdW is close kin to rev-vdW-DF2, so their agreement shows little, and RPBE has no dispersion, so it binds large fragments too weakly. A star marks what is adsorbed. Each fragment is alone in its cell on a clean face, where a film that grows is crowded and rough. Energies are electronic, with no zero-point energy unless they say so. The slab is Co36Si72, with its lowest 54 atoms held, in a cell of 1.12 nm² by 30 Å, with a dipole correction. Its k-mesh is 2×2 shifted for structures and 3×3 shifted for energies, which are extrapolated from a Gaussian smearing of 0.2 eV. Each energy had a search for lower electronic states. rev-vdW-DF2's also tested for a magnet, and the other methods have spin only where it found one. Wavenumbers are with the slab held still, so by the reduced mass the stretch of a bond to one of its atoms is too low, by up to about half where that atom is much the lighter. Reactants and products are each at their lowest found, and apart, from runs that aren't among those timed here. Atoms count as bonded within 1.22 times the sum of their covalent radii plus 0.1 Å, and hollows of different stacking aren't told apart.", "search": "The learned potential PET-MAD began 18 scans and 40 guesses with the bonds half made, and refined the lowest, which it also tried at 24 other places. Another learned potential climbed from 32 copies of the lowest tops. DFT tried 3 of the lowest paths, and a lower one may exist. Moves between sites and conformers are taken to be faster than the step. One calculator jumped between all these structures, which is the likely cause of any warning on its trajectory's energy.", "known_errors": ["Against 15 barriers of small molecules on Ru, Rh, Ir and NiAl, derived from measurements (three are those of functionals that match molecular beams, one of them RPBE), the mean absolute error was 0.41 eV (46% of the mean size) in rev-vdW-DF2, 0.50 (55%) in r²SCAN+rVV10, 0.35 (39%) in optB88-vdW and 0.16 (18%) in RPBE. On average rev-vdW-DF2 put the 7 from the gas 0.56 eV (77%) too low, the 5 splittings on the surface 0.29 eV (31%) too low and the 3 recombinations 0.28 eV (22%) too high. In rev-vdW-DF2, 29 differences between them of over 0.2 eV (0.87 on average) were 58% off, and 86% had the right sign. So rev-vdW-DF2 missed our pass mark (0.2 eV and 25%, with differences under 50% off and 85% right in sign). RPBE met it. Trends between faces are barely tested. No measured case had a halogen, a precursor or a large ligand, or was on Mo or a silicide.", "A random 162 steps were searched again on PET-MAD alone, about three times as hard and from another seed. In rev-vdW-DF2 its top was over 0.1 eV lower (about 14% of a typical barrier) in 24, and that much higher in 11. Only 10 of the lower ones were converged saddles that lead to the products, and those were at most 0.5 eV lower.", "As a test of the program alone, VASP made r²SCAN+rVV10 single points on the same structures for 1099 steps of smaller fragments without spin. Its barriers differed from our DFT code's by a mean 0.004 eV (0.6% of their mean size), and by at most 0.03."], "outcome": "The top is a saddle that was converged on DFT's forces, with a negative curvature along its mode. DFT relaxations from its two sides gave the structures before and after it. Those could stop at 0.05 eV/Å, so either may be a shelf and no true minimum.", "top_above_the_reactants_eV": {"rev-vdW-DF2": 0.8, "r²SCAN+rVV10": 0.84, "optB88-vdW": 0.8, "RPBE": 0.87, "range": "0.07 eV, 8% of their mean size (0.04 eV without RPBE)"}, "reaction_energy_eV": {"rev-vdW-DF2": 0.28, "r²SCAN+rVV10": 0.3, "optB88-vdW": 0.24, "RPBE": 0.29, "range": "0.06 eV, 22% of their mean size (0.06 eV without RPBE)", "signs": "agree"}, "rates": {"about": "By transition-state theory, at kT/h over the highest in free energy of the top and the two sides, with no tunnelling, diffusion or count of equivalent paths. Where two fragments meet, a constant is per site, and is to be multiplied by both coverages. The adsorbate's atoms vibrate harmonically on a rigid slab, with imaginary modes and those under 50 cm⁻¹ raised to that, which understates the entropy of what is loosely bound.", "°C": [200, 300, 400], "forward": {"rev-vdW-DF2_zero_point_change_to_the_top_eV": -0.06, "rev-vdW-DF2_prefactor_over_the_top_at_300_°C_per_s": "3.5e+12", "log10_rate_constant_per_s": {"rev-vdW-DF2": [4.6, 6.1, 7.1], "r²SCAN+rVV10": [4.2, 5.7, 6.8], "optB88-vdW": [4.6, 6.1, 7.1], "RPBE": [3.8, 5.4, 6.5], "range": [0.8, 0.7, 0.6], "range_without_RPBE": [0.4, 0.4, 0.3]}}, "backward": {"rev-vdW-DF2_zero_point_change_to_the_top_eV": -0.02, "rev-vdW-DF2_prefactor_over_the_top_at_300_°C_per_s": "3.9e+12", "log10_rate_constant_per_s": {"rev-vdW-DF2": [7.2, 8.1, 8.8], "r²SCAN+rVV10": [7.0, 8.0, 8.7], "optB88-vdW": [6.8, 7.8, 8.6], "RPBE": [6.5, 7.6, 8.3], "range": [0.7, 0.5, 0.5], "range_without_RPBE": [0.4, 0.3, 0.2]}}}, "in_rev-vdW-DF2": {"apart": {"CH3C(O)CHC(C)O*": "C to 2 Co and 2 Si; O to 1 Si (×2)", "CH3C(O)CHCC*": "C to 2 Co and 2 Si; C to 1 Co and 1 Si; O to 1 Si", "O*": "O to 1 Co and 1 Si"}, "along_the_path": {"before": {"eV_against_the_top_on_the_structures_mesh": -0.15, "parting_C2–O3_Å": 1.48, "bonded": "C to 2 Co and 2 Si; C to 1 Si; O to 1 Co and 1 Si; O to 1 Si"}, "top": {"eV_against_the_top_on_the_structures_mesh": 0.0, "parting_C2–O3_Å": 1.85, "bonded": "C to 2 Co and 2 Si; C to 1 Si; O to 1 Co and 1 Si; O to 1 Si"}, "after": {"eV_against_the_top_on_the_structures_mesh": -0.55, "parting_C2–O3_Å": 2.88, "bonded": "C to 2 Co and 2 Si; C to 1 Co and 1 Si; O to 1 Co and 1 Si; O to 1 Si"}}, "at_the_top": {"bonds_to_the_slab_Å": {"C1–Si(s)": [1.83, 1.96], "C1–Co(s)": [2.01, 2.02], "C2–Si(s)": [2.0], "O3–Si(s)": [1.68], "O3–Co(s)": [2.08], "O11–Si(s)": [1.7]}, "own_bonds_Å": {"C1–C2": 1.47, "C2–C4": 1.44, "C4–C6": 1.37, "C6–C7": 1.49, "C6–O11": 1.36}, "bader_charge_e": -3.68, "bader_charges_e": {"C1": -1.52, "C2": -0.33, "O3": -1.2, "C4": 0.01, "C6": 0.55, "C7": 0.04, "O11": -1.35}, "work_function_eV": {"clean": 5.15, "with_it": 4.43}, "d_band_centre_of_the_bonded_atoms_when_clean_eV": -1.26, "largest_move_of_a_slab_atom_Å": 0.69, "wavenumbers_cm-1": "320i 55 147 157 168 234 291 299 312 396 454 543 580 603 635 685 791 809 900 980 1009 1020 1168 1248 1326 1362 1418 1429 1555 2945 2998 3052 3094", "structure_Å": "C1 0.00 0.00 0.17; C2 0.61 -0.87 1.20; O3 2.42 -0.50 1.12; C4 0.21 -0.74 2.57; H5 0.72 -1.36 3.31; C6 -0.80 0.06 3.02; C7 -1.22 0.13 4.45; H8 -0.58 -0.49 5.08; H9 -1.18 1.18 4.80; H10 -2.27 -0.19 4.55; O11 -1.59 0.84 2.22; Si(s) 0.84 -0.43 -1.54; Co(s) -1.18 -1.38 -0.69; Co(s) 0.74 1.72 -0.58; Si(s) -1.51 0.97 0.53; Si(s) 0.77 -2.52 0.08; Co(s) 2.71 -1.48 -0.68; Si(s) 2.71 0.83 0.13"}}, "doubts": ["Some of these results are doubtful; see the notes after them."], "notes_on_the_results": {"doubts": ["CH3C(O)CHC(C)O* moves an atom of the slab by 0.92 Å, so it doesn't simply lie on the face as that was cut.", "CH3C(O)CHCC* moves an atom of the slab by 0.77 Å, so it doesn't simply lie on the face as that was cut."]}, "run_times": ["a search for a fragment's poses with the learned potential PET-MAD (119 atoms): 1,375 s on 16 vCPUs (AMD EPYC).", "a search for a step's saddles with the learned potential PET-MAD (119 atoms): 1,644 s on 16 vCPUs (AMD EPYC).", "rev-vdW-DF2 search for a saddle and its ends in our DFT code, with the learned potential PET-MAD choosing the steps (119 atoms): 1,216 s on 16 vCPUs (AMD EPYC).", "rev-vdW-DF2 relaxation of a slab in our DFT code (108 atoms): 32 s on 16 vCPUs (AMD EPYC).", "rev-vdW-DF2 single point on a slab in our DFT code, with a search for lower electronic states, 3 runs (108 to 119 atoms): 27 to 473 s each on 16 vCPUs (AMD EPYC).", "r²SCAN+rVV10 single point on a slab in our DFT code, with a search for lower electronic states, 2 runs (108 to 119 atoms): 159 to 242 s each on 16 vCPUs (AMD EPYC).", "optB88-vdW single point on a slab in our DFT code, with a search for lower electronic states, 2 runs (108 to 119 atoms): 43 to 94 s each on 16 vCPUs (AMD EPYC).", "RPBE single point on a slab in our DFT code, with a search for lower electronic states, 2 runs (108 to 119 atoms): 38 to 72 s each on 16 vCPUs (AMD EPYC).", "searches for saddles and their ends with a learned potential, and not DFT (119 atoms): 19 s on one shared H100.", "rev-vdW-DF2 force constants of an adsorbate by finite differences in our DFT code, 2 runs (119 atoms): 746 to 838 s each on 16 vCPUs (AMD EPYC)."]}